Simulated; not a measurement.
{"fragment": "CH3CH2OH", "formula": "C2H6O", "covered_by": "Cl*, 10 in the cell, or 8.9 a nm²", "face": "Mo(110)", "about": "Part of a network of reactions for the thermal atomic layer deposition of Mo on itself. The slab was cut from the crystal at rev-vdW-DF2's lattice (a = 3.149 Å), and is 6.7 Å thick, with its lowest 50% of atoms held. In rev-vdW-DF2's tests of this slab with Cl, CO and an adatom, a finer k-mesh than the energies' moved an energy of adsorption by up to 0.03 eV (1.5%), a wider cell (where the site was the same) by 0.02 eV (0.8%), and more held layers by 0.02 eV (0.9%), where the percentages are of those energies' mean size. ", "method": "Plane-wave PAW DFT in our DFT code. rev-vdW-DF2 made the structures and vibrations, from starts that learned potentials proposed, and r²SCAN+rVV10, optB88-vdW and RPBE are single points on those structures. optB88-vdW is close kin to rev-vdW-DF2, so their agreement shows little. RPBE has no dispersion, so it binds large fragments too weakly, to the slab and to each other. A star marks what is adsorbed. Energies are electronic, with no zero-point energy unless they say so. PET-MAD ran with D3 dispersion. The slab is Mo64, with its lowest 32 atoms held, in a cell of 1.12 nm² by 25 Å, with a dipole correction. Its k-mesh is 2×2 shifted for structures and 3×3 for energies, which are extrapolated from a Gaussian smearing of 0.2 eV. Each energy had a search for lower electronic states. rev-vdW-DF2's also tested for a magnet, and the other methods have spin only where it found one. In a bond or a structure the slab's atoms are marked (s) and the layer's (l), and z is from the slab's highest atom under the layer alone. Atoms count as bonded within 1.22 times the sum of their covalent radii plus 0.1 Å, and hollows of different stacking aren't told apart. Wavenumbers are with the slab held still, so by the reduced mass the stretch of a bond to one of its atoms is too low, by up to about half where that atom is much the lighter. The layer is held still too, so the stretch of a heavy atom's bond to one of its light atoms can be several times too low. The layer's copies are spectators, and whatever the equation names is added to them. Every structure has that same count, which stay whole on the slab but are arranged anew, and its energy is taken against the layer alone, as its own search arranged it, which needn't be the lowest way. What is added can squeeze the spectators into the rest of a small cell, which can cost more than on a wide face at this coverage. Only a metal atom that is added, bare or in a complex, may bond to spectators, and not if one of its ligands is their like. Any other bond to one counts as another species, and so as another step. Whether such a layer would form, or last at a process's temperature, isn't tested here.", "the_layer_alone_in_rev-vdW-DF2": {"copies_by_their_bonds": {"Cl to 3 Mo": 10}}, "known_errors": ["Against 9 binding energies of H, O and small molecules on Ru, Rh and Ir, derived from measurements, the mean absolute error was 0.33 eV (29% of the mean size) in rev-vdW-DF2, 0.49 (43%) in r²SCAN+rVV10, 0.33 (29%) in optB88-vdW and 0.29 (25%) in RPBE. In rev-vdW-DF2, all of them were too strong. RPBE's error is mostly that of NH₃ and two alkanes, which it binds too weakly or not at all. In rev-vdW-DF2, 7 differences between them of over 0.2 eV (0.61 on average) were 25% off, and 100% had the right sign. So rev-vdW-DF2 missed our pass mark (0.2 eV and 25%, with differences under 50% off and 85% right in sign). Trends between faces are barely tested. No measured case had a halogen, a precursor or a large ligand, or was on Mo or a compound.", "That check is of clean faces. Among spectators only two values were checked, water's binding among O on Ru and CO's barrier to burning among O on Rh (with 0.44 of a layer, against the measured 0.5), and the mean absolute error was 0.18 eV (20% of the mean size) in rev-vdW-DF2, 0.33 (37%) in r²SCAN+rVV10, 0.18 (21%) in optB88-vdW and 0.27 (30%) in RPBE. These are too few for a pass.", "A lower arrangement may exist. A fragment that is no step's reactant has seldom had such a start.", "Of 161 random states and tops on covered faces, a search twice as long from another seed found one lower by over 0.1 eV for 29 (18%), by 1.12 eV at most, and only a higher one for 25. It found one for 1 of the 2 that had none.", "In 14 random cases with no spin in the narrower cells, VASP's r²SCAN+rVV10 gave the saddles' heights over their two ends within 0.008 eV of this program's on average (1.0% of their mean size), and 0.04 eV at worst."], "search": "The learned potential PET-MAD relaxed 72 starts, and then 32 changes to the lowest. Another learned potential relaxed the lowest again. DFT relaxed 5 of the proposed structures.", "reaction": "CH3CH2OH(g) → CH3CH2OH*", "its_energy_eV": {"covered": {"rev-vdW-DF2": -0.26, "r²SCAN+rVV10": -0.31, "optB88-vdW": -0.34, "RPBE": 0.19, "range": "0.53 eV, 193% of their mean size (0.08 eV without RPBE)", "signs": "differ, but only by RPBE's"}, "clean": {"rev-vdW-DF2": -0.92, "r²SCAN+rVV10": -1.08, "optB88-vdW": -0.96, "RPBE": -0.14}}, "rise_from_the_clean_face_eV": {"rev-vdW-DF2": 0.67, "r²SCAN+rVV10": 0.76, "optB88-vdW": 0.62, "RPBE": 0.33, "range": "0.43 eV, 72% of their mean size (0.14 eV without RPBE)", "signs": "agree"}, "in_rev-vdW-DF2": {"bonded": "it lies clear of the slab", "bonded_on_the_clean_face": "O to 2 Mo", "bonds_to_the_slab_Å": "none, and the nearest contact is 4.21 Å", "own_bonds_Å": {"C1–H2": 1.1, "C1–H3": 1.1, "C1–H4": 1.1, "C1–C5": 1.52, "C5–H6": 1.1, "C5–H7": 1.11, "C5–O8": 1.43, "O8–H9": 0.97}, "bader_charge_e": -0.0, "bader_charges_e": {"C1": 0.02, "H2": -0.0, "H3": -0.01, "H4": 0.01, "C5": 0.51, "H6": 0.01, "H7": -0.01, "O8": -1.05, "H9": 0.53}, "work_function_eV": {"the_layer_alone": 4.63, "with_it": 4.18}, "wavenumbers_cm-1": "31 36 61 67 76 85 259 278 410 782 860 1026 1035 1101 1236 1316 1355 1366 1436 1439 1464 2890 2934 2969 3002 3019 3658", "to_the_nearest_spectators_Å": ["H9–Cl(l) 2.94", "H4–Cl(l) 2.98", "O8–Cl(l) 3.14"], "structure_Å": "C1 0.00 0.00 5.16; H2 0.29 -0.68 5.97; H3 0.20 1.03 5.50; H4 0.64 -0.20 4.29; C5 -1.47 -0.18 4.80; H6 -1.66 -1.20 4.45; H7 -2.10 -0.02 5.70; O8 -1.89 0.67 3.73; H9 -1.68 1.59 3.96; Cl(l) -1.95 3.50 1.74; Cl(l) 0.07 -1.59 1.72; Cl(l) -3.11 -1.39 1.69"}, "notes": ["CH3CH2OH* is bound differently on the clean face (O to 2 Mo), so the two faces' values are of unlike states."], "run_times": ["a search for a fragment's layers with the learned potential PET-MAD (80 atoms): 1,005 s on 16 vCPUs (AMD EPYC).", "anneals by molecular dynamics, and relaxations with a learned potential, and not DFT (74 atoms): 76 s on one shared H100.", "relaxations with a learned potential, and not DFT, 2 runs (74 to 83 atoms): 2 s each on one shared H100.", "rev-vdW-DF2 relaxation of a slab in our DFT code, 10 runs (74 to 83 atoms): 46 to 519 s each on 16 vCPUs (AMD EPYC, Intel Xeon).", "rev-vdW-DF2 single point on a slab in our DFT code, with a search for lower electronic states, 4 runs (74 to 83 atoms): 24 to 526 s each on 16 vCPUs (AMD EPYC).", "a search for a fragment's poses with the learned potential PET-MAD (73 atoms): 307 s on 16 vCPUs (AMD EPYC).", "a search for a fragment's poses among spectators with the learned potential PET-MAD (83 atoms): 299 s on 16 vCPUs (Intel Xeon).", "r²SCAN+rVV10 single point on a slab in our DFT code, with a search for lower electronic states, 2 runs (74 to 83 atoms): 152 to 502 s each on 16 vCPUs (AMD EPYC, Intel Xeon).", "optB88-vdW single point on a slab in our DFT code, with a search for lower electronic states, 2 runs (74 to 83 atoms): 42 to 92 s each on 16 vCPUs (AMD EPYC).", "RPBE single point on a slab in our DFT code, with a search for lower electronic states, 2 runs (74 to 83 atoms): 41 to 46 s each on 16 vCPUs (AMD EPYC).", "rev-vdW-DF2 force constants of an adsorbate by finite differences in our DFT code, 2 runs (83 atoms): 425 to 673 s each on 16 vCPUs (AMD EPYC, Intel Xeon)."]}